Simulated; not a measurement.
{"title": "Co-reactant's ligand exchange, on α-cristobalite SiO₂(101) with 4.9 single silanols per nm²: first SnI₄ binds at O–H and loses I as HI; and in this step H₂O replaces the grafted group's I with OH, releasing HI", "sort": "co-reactant's ligand exchange", "process": "Steps of this sort occur in a co-reactant's half-cycle of atomic layer deposition. These molecules and this surface are one of many combinations that were calculated for comparison, and need not be a working process.", "equation": "O–SnI₃* + H₂O → O–SnI₂(OH)* + HI", "notation": "A star marks what is bound to the surface. The atoms before a grafted atom count the surface's hydrogens that its ligands have taken, and it may be bonded to more.", "surface": "α-cristobalite SiO₂(101) with 4.9 single silanols per nm², carrying the product of O–H* + SnI₄ → O–SnI₃* + HI. Its Sn atom is bonded to one O of the face's own", "molecules": ["SnI₄, tin tetraiodide", "H₂O, water", "HI, hydrogen iodide"], "series": [{"series": "on several surfaces: first SnI₄ binds at X–H and loses I as HI; and in this step H₂O replaces the grafted group's I with OH, releasing HI", "what_changes": "the surface", "here": "α-cristobalite SiO₂(101) with 4.9 single silanols per nm²"}, {"series": "on α-cristobalite SiO₂(101) with 4.9 single silanols per nm²: first MI₄ binds at O–H and loses I as HI; and in this step H₂O replaces the grafted group's I with OH, releasing HI", "what_changes": "the central atom M", "here": "Sn"}, {"series": "on α-cristobalite SiO₂(101) with 4.9 single silanols per nm²: first SnL₄ binds at O–H and loses L as HL; and in this step H₂O replaces the grafted group's L with OH, releasing HL", "what_changes": "the ligand L", "here": "I"}, {"series": "on α-cristobalite SiO₂(101) with 4.9 single silanols per nm²: first SnI₄ binds at O–H and loses I as HI; and in this step HY replaces the grafted group's I with Y, releasing HI", "what_changes": "the molecule HY", "here": "H₂O"}, {"series": "on α-cristobalite SiO₂(101) with 4.9 single silanols per nm²: first SnI₄ binds at O–H and loses I as HI; and in this step H₂O replaces the grafted group's I with OH, releasing HI, with or without a helper, whose own adsorption counts in energies from the gas", "what_changes": "the helping molecule", "here": "none"}], "method": {"slab": "The slab was cut from the bulk crystal, with two sheets of tetrahedra. Its lowest layers are held at the bulk's places, and their cut bonds are capped with H. Its top was annealed with the learned potential PET-MAD-S 1.6, and r²SCAN+rVV10 then chose among several forms. The cell has r²SCAN+rVV10's own lattice constants. For this record DFT relaxed all but the 40 held atoms of the slab's 115 (SnSi₃₂H₁₅O₆₄I₃), in a periodic cell of 12.86 by 12.86 Å at 99° (1.63 nm²) that is 25 Å high. Any DFT that went into making the slab beforehand, as for its lattice constants, was done in our DFT code, another plane-wave PAW code.", "dft": "Plane-wave PAW DFT in VASP 6.6.1, with a cutoff of 500 eV, the Γ point alone, Gaussian smearing of 0.01 eV and a dipole correction. Each gas is one molecule in a box, at the same cutoff. The PAW datasets are VASP's H_GW, I, O_GW_new, Si and Sn_d, whose projectors are applied in real space on slabs. Structures were converged on r²SCAN+rVV10's own forces, to 0.03 eV/Å unless a doubt says otherwise, by our optimiser, in which a learned potential only chooses the next point. Each energy is then a single point from a fresh start, with its total moment held at a whole number. Where a closed shell on a slab had orbitals that polarise easily, or a narrow gap, a start with opposed moments was tried too, and a triplet if that won, if the gap was narrow or, in r²SCAN+rVV10, if one atom had filled and empty levels close together. A molecule with a small gap was tried at other total moments. Other methods began from r²SCAN+rVV10's moments, and on a slab kept an open shell's total. The lowest state is given, and that search can miss a lower one. The values in HSE06-D3(BJ), rev-vdW-DF2 and RPBE are such single points on r²SCAN+rVV10's structures, and not those methods' own minima or saddles. RPBE has no dispersion term, so can put a state that dispersion binds, as it does a large adsorbed molecule, far too high. Short launches in RPBE start each run, seed its spins, and print the charges of r²SCAN+rVV10's orbitals, which they then hold still. Their energies and forces, of which VASP can warn, aren't used.", "search": "Paths were searched with the potential PET-MAD (PET-MAD-S 1.6, learned from r²SCAN without spin), with D3(BJ) added. From 9 choices of reacting atoms it relaxed 203 poses with the bonds half made, tried to climb from 29 of them to saddles, and drove the bonds from 20 other starts, and found 16 paths, repeats included. The choices were of these sorts: at the grafted Sn, with the molecule's hydrogen going straight to the I; at the grafted Sn, with the molecule's proton passed on by an OH bonded to one Si. A second learned potential made 155 further searches for saddles and relaxed 200 poses of the adsorbed gas. 7 of the lowest paths were then tried in DFT. The record gives one that runs downhill from the gas if there is one, and otherwise the lowest, preferring those without side reactions. Each saddle has a negative curvature in DFT, and was followed down on both sides. A lower path, or another reaction altogether, may exist. Any barrier between the gas and the path's start wasn't searched for in DFT.", "clusters": "A value “on a cluster” is the slab's in HSE06-D3(BJ), plus the named method's less HSE06-D3(BJ)'s on H7I3O3SiSn, which is cut from each structure around the reacting atoms, with H on its 4 cut bonds. A gas is its own cluster. Those runs are PySCF's, all-electron and scalar-relativistic (X2C), with density fitting and no counterpoise correction. The functionals are in x2c-TZVPPall with added diffuse functions, and the VV10 and rVV10 terms are evaluated on densities that were converged without them. CCSD(T) is on restricted Hartree–Fock orbitals in x2c-TZVPPall, with a frozen core, and without the empty natural orbitals that MP2 and HSE06 hardly fill. MP2 adds those orbitals and the step to x2c-QZVPPall with diffuse functions, without extrapolating. Whatever the cluster leaves out, such as most of a molecule's binding by dispersion, stays the hybrid's. As a test of the cut, the change from r²SCAN+rVV10 to HSE06-D3(BJ) in the barrier differs by 0.02 eV between cluster and slab, or 1% of that value. In six other cases, ωB97M-V's values on a cluster lay a mean 0.07 eV (6%) from its values on the whole slab in our DFT code, mostly binding more, and 0.19 eV (25%) for one adsorption.", "zero_point_terms": "They are harmonic, from the vibrations of 11 atoms at and around the reacting bonds, with all the others held. Each is for r²SCAN+rVV10's own states, and needn't suit a method whose value is between others. DFT's are from central differences of 0.03 Å, which soften the turning of an X–H, so that a free H₂'s or HF's reads up to about 200i cm⁻¹. "}, "known_errors": ["This sort of step missed our check against measurements. Against 4 measured apparent activation energies, of silanes with silica's OH and of water with Al–CH₃, with zero-point terms added, r²SCAN+rVV10 was off by 0.27 eV on average (31% of their mean size), and too low in 2. On the same structures the error was 0.26 eV (30%) in HSE06-D3(BJ), 0.28 eV (33%) in rev-vdW-DF2, 0.48 eV (56%) in RPBE. Of 5 differences over 0.3 eV between those cases, r²SCAN+rVV10 had the right sign in 3, and was off by 0.45 eV (55%) on average. One reference was measured in supercritical CO₂, and one is our slope through two measured rates. No barrier of a metal precursor, or on a nitride, was checked. As a rough test of energies, one molecule's ligand exchanges in r²SCAN+rVV10 released this share of a whole cycle's measured heat, which includes the film's condensation: 72% for Al₂O₃. These checks, and any counts of repeated searches, are from calculations in our DFT code, another code. On our DFT code's structures for 81 cases, VASP's barriers and energies differed from that code's by a mean 0.016 eV in r²SCAN+rVV10 (1.4% of their mean size), by 0.009 eV or less in HSE06-D3(BJ) and RPBE (under 1%), and by 0.031 eV in rev-vdW-DF2 (3%). In the 38 quickest of 64 cases that were repeated whole, r²SCAN+rVV10's values differed by a median 0.013 eV (1%). But three of those searches ended with another path or site, and had values up to fourfold, or 1.5 eV, apart.", "In 97 random steps of this kind, searched with one potential, a second search with twice the tries found a path more than 0.1 eV lower, or one with no barrier, in 16, where barriers averaged 0.9 eV. Three slower ones hadn't ended, and neither search can find a mechanism that wasn't among its routes.", "In our DFT code, a finer k-mesh moved barriers and reaction energies by under 0.01 eV on average (under 1%), and by 0.17 eV at most.", "Energies are electronic ones, extrapolated to no smearing, with no zero-point, thermal or entropy terms and no spin–orbit coupling. They hold for this slab and coverage, and the slab's size wasn't varied for this case."], "doubts": ["Some of these results are doubtful; see the notes after them."], "reacting_bonds": {"site_and_mechanism": "at the grafted Sn, with the molecule's proton passed on by an OH bonded to one Si", "bonds_to_form": ["Sn112–O116", "H117–O105", "H102–I114"], "bonds_to_break": ["O116–H117", "O105–H102"], "bonds_free_to_break_or_stay": ["Sn112–I114"]}, "outcome": "Two saddles were found on the path. The path's largest rise is from the adsorbed complex to the products apart.", "values": [{"quantity": "barrier", "definition": "The energy of saddle 1 less that of the adsorbed complex. It's the path's largest rise from a minimum to a later saddle. The path itself starts 0.04 eV above the latter, and no barrier between those two was calculated.", "eV": {"r²SCAN+rVV10": 1.14, "CCSD(T) on a cluster": 1.26, "HSE06-D3(BJ)": 1.15, "rev-vdW-DF2": 1.06, "RPBE": 1.05, "ωB97M-V on a cluster": 1.24}, "agreement": "The slab's 3 methods with dispersion span 0.09 eV, or 8% of r²SCAN+rVV10's value.", "zero_point_term_to_add_eV": {"r²SCAN+rVV10": -0.08}}, {"quantity": "saddle's energy from the gas", "definition": "The energy of saddle 1 less that of the reactants apart. It's negative where the saddle lies below the gas's level.", "eV": {"r²SCAN+rVV10": 0.26, "CCSD(T) on a cluster": 0.56, "HSE06-D3(BJ)": 0.4, "rev-vdW-DF2": 0.36, "RPBE": 0.86, "ωB97M-V on a cluster": 0.45}, "agreement": "The slab's 3 methods with dispersion agree on the sign, and span 0.14 eV, or 54% of r²SCAN+rVV10's value. RPBE, without dispersion, has the same sign as r²SCAN+rVV10.", "zero_point_term_to_add_eV": {"r²SCAN+rVV10": 0.05}}, {"quantity": "reverse barrier, out of an earlier well", "definition": "The energy of saddle 1 less that of intermediate 1. It's the largest such rise on the way back from the path's end. In RPBE, another of the path's saddles or minima gives a larger value, which is the one given. Intermediate 1 comes before the step's own change is complete, and from the path's end back to it the largest rise is only 0.01 eV in r²SCAN+rVV10.", "eV": {"r²SCAN+rVV10": 0.24, "CCSD(T) on a cluster": 0.28, "HSE06-D3(BJ)": 0.29, "rev-vdW-DF2": 0.22, "RPBE": 0.2, "ωB97M-V on a cluster": 0.27}, "agreement": "The slab's 3 methods with dispersion span 0.07 eV, or 29% of r²SCAN+rVV10's value.", "zero_point_term_to_add_eV": {"r²SCAN+rVV10": -0.02}}, {"quantity": "largest rise", "definition": "Each method's own largest rise from one state to a later one, between the reactants and the products, among the states that it calculated. In r²SCAN+rVV10 it's from the adsorbed complex to the products apart.", "eV": {"r²SCAN+rVV10": 1.49, "CCSD(T) on a cluster": 1.4, "HSE06-D3(BJ)": 1.58, "rev-vdW-DF2": 1.36, "RPBE": 1.05, "ωB97M-V on a cluster": 1.52}, "agreement": "The slab's 3 methods with dispersion span 0.22 eV, or 15% of r²SCAN+rVV10's value.", "zero_point_term_to_add_eV": {"r²SCAN+rVV10": -0.19}}, {"quantity": "adsorption energy", "definition": "The energy of the adsorbed complex less that of the reactants apart. It's negative where the gas binds, before it reacts. Only places near the reacting sites were searched.", "eV": {"r²SCAN+rVV10": -0.88, "CCSD(T) on a cluster": -0.7, "HSE06-D3(BJ)": -0.75, "rev-vdW-DF2": -0.7, "RPBE": -0.19, "ωB97M-V on a cluster": -0.8}, "agreement": "The slab's 3 methods with dispersion agree on the sign, and span 0.18 eV, or 20% of r²SCAN+rVV10's value. RPBE, without dispersion, has the same sign as r²SCAN+rVV10.", "zero_point_term_to_add_eV": {"r²SCAN+rVV10": 0.13}}, {"quantity": "reaction energy", "definition": "The energy of the products apart less that of the reactants apart. It's negative where the step releases energy. The surface after was relaxed from this path's end, and may not be in its lowest form.", "eV": {"r²SCAN+rVV10": 0.61, "CCSD(T) on a cluster": 0.7, "HSE06-D3(BJ)": 0.83, "rev-vdW-DF2": 0.66, "RPBE": 0.63, "ωB97M-V on a cluster": 0.72}, "agreement": "The slab's 3 methods with dispersion agree on the sign, and span 0.22 eV, or 36% of r²SCAN+rVV10's value. RPBE, without dispersion, has the same sign as r²SCAN+rVV10.", "zero_point_term_to_add_eV": {"r²SCAN+rVV10": -0.06}}, {"quantity": "reaction energy before anything leaves", "definition": "The energy of the path's end less that of the reactants apart.", "eV": {"r²SCAN+rVV10": 0.19, "CCSD(T) on a cluster": 0.28, "HSE06-D3(BJ)": 0.3, "rev-vdW-DF2": 0.26, "RPBE": 0.65, "ωB97M-V on a cluster": 0.28}, "agreement": "The slab's 3 methods with dispersion agree on the sign, and span 0.11 eV, or 58% of r²SCAN+rVV10's value. RPBE, without dispersion, has the same sign as r²SCAN+rVV10.", "zero_point_term_to_add_eV": {"r²SCAN+rVV10": -0.02}}, {"quantity": "desorption energy of what leaves", "definition": "The energy of the products apart less that of the path's end. It includes the surface's relaxation afterwards, and no barrier to it was searched for.", "eV": {"r²SCAN+rVV10": 0.43, "CCSD(T) on a cluster": 0.42, "HSE06-D3(BJ)": 0.54, "rev-vdW-DF2": 0.4, "RPBE": -0.02, "ωB97M-V on a cluster": 0.44}, "agreement": "The slab's 3 methods with dispersion agree on the sign, and span 0.14 eV, or 33% of r²SCAN+rVV10's value.", "zero_point_term_to_add_eV": {"r²SCAN+rVV10": -0.04}}], "rate_constants": {"about": "log₁₀ of rates in s⁻¹ over one saddle at one site, by harmonic transition-state theory. Each takes its method's energies, and r²SCAN+rVV10's quantum vibrations of the atoms that the zero-point terms cover, with those under 50 cm⁻¹ raised to that. The spread is that of the methods with dispersion. It isn't the whole error, since tunnelling, other paths, anharmonic motion and the other atoms' entropy are left out. None is given where a barrier is too low for the theory, or from a molecule that the method binds by under 3kT. They haven't been checked against measurements, and aren't rates of growth or etching.", "tables": [{"of": "From the gas over saddle 1. It's for a free site and an ideal gas at 1 Torr, and holds while adsorbed molecules mostly desorb again. None is given where they would mostly fill the site. The products lie above this saddle, so the whole step can be far slower.", "rates": [{"celsius": 100, "log10_per_second": {"r²SCAN+rVV10": -2.8, "CCSD(T) on a cluster": -6.8, "HSE06-D3(BJ)": -4.7, "rev-vdW-DF2": -4.2, "RPBE": -10.9, "ωB97M-V on a cluster": -5.3}, "spread_in_decades": 4.0}, {"celsius": 200, "log10_per_second": {"r²SCAN+rVV10": -2.2, "CCSD(T) on a cluster": -5.3, "HSE06-D3(BJ)": -3.6, "rev-vdW-DF2": -3.3, "RPBE": -8.5, "ωB97M-V on a cluster": -4.2}, "spread_in_decades": 3.1}, {"celsius": 300, "log10_per_second": {"r²SCAN+rVV10": -1.7, "CCSD(T) on a cluster": -4.3, "HSE06-D3(BJ)": -2.9, "rev-vdW-DF2": -2.6, "RPBE": -7.0, "ωB97M-V on a cluster": -3.4}, "spread_in_decades": 2.6}, {"celsius": 400, "log10_per_second": {"r²SCAN+rVV10": -1.4, "CCSD(T) on a cluster": -3.6, "HSE06-D3(BJ)": -2.5, "rev-vdW-DF2": -2.2, "RPBE": -5.9, "ωB97M-V on a cluster": -2.8}, "spread_in_decades": 2.2}]}, {"of": "From the adsorbed complex over saddle 1. The molecule can desorb instead, so this doesn't rank gases by how readily they react. The products lie above this saddle, so the whole step can be far slower.", "rates": [{"celsius": 100, "log10_per_second": {"r²SCAN+rVV10": -2.2, "CCSD(T) on a cluster": -3.8, "HSE06-D3(BJ)": -2.3, "rev-vdW-DF2": -1.2, "RPBE": null, "ωB97M-V on a cluster": -3.6}, "spread_in_decades": 2.6}, {"celsius": 200, "log10_per_second": {"r²SCAN+rVV10": 0.7, "CCSD(T) on a cluster": -0.5, "HSE06-D3(BJ)": 0.6, "rev-vdW-DF2": 1.5, "RPBE": null, "ωB97M-V on a cluster": -0.4}, "spread_in_decades": 2.0}, {"celsius": 300, "log10_per_second": {"r²SCAN+rVV10": 2.6, "CCSD(T) on a cluster": 1.6, "HSE06-D3(BJ)": 2.5, "rev-vdW-DF2": 3.3, "RPBE": null, "ωB97M-V on a cluster": 1.7}, "spread_in_decades": 1.7}, {"celsius": 400, "log10_per_second": {"r²SCAN+rVV10": 3.9, "CCSD(T) on a cluster": 3.1, "HSE06-D3(BJ)": 3.9, "rev-vdW-DF2": 4.5, "RPBE": null, "ωB97M-V on a cluster": 3.2}, "spread_in_decades": 1.4}]}, {"of": "Backwards from intermediate 1 over saddle 1.", "rates": [{"celsius": 100, "log10_per_second": {"r²SCAN+rVV10": 9.0, "CCSD(T) on a cluster": 8.6, "HSE06-D3(BJ)": 8.4, "rev-vdW-DF2": 9.4, "RPBE": null, "ωB97M-V on a cluster": 8.6}, "spread_in_decades": 1.0}, {"celsius": 200, "log10_per_second": {"r²SCAN+rVV10": 9.7, "CCSD(T) on a cluster": 9.3, "HSE06-D3(BJ)": 9.2, "rev-vdW-DF2": 10.0, "RPBE": null, "ωB97M-V on a cluster": 9.4}, "spread_in_decades": 0.8}, {"celsius": 300, "log10_per_second": {"r²SCAN+rVV10": 10.1, "CCSD(T) on a cluster": 9.8, "HSE06-D3(BJ)": 9.7, "rev-vdW-DF2": 10.3, "RPBE": null, "ωB97M-V on a cluster": 9.8}, "spread_in_decades": 0.6}, {"celsius": 400, "log10_per_second": {"r²SCAN+rVV10": 10.4, "CCSD(T) on a cluster": 10.1, "HSE06-D3(BJ)": 10.0, "rev-vdW-DF2": 10.6, "RPBE": null, "ωB97M-V on a cluster": 10.1}, "spread_in_decades": 0.6}]}]}, "notes": ["A separate search over sites and conformers found no product of this equation alone that lies more than 0.05 eV below this path's.", "HSE06-D3(BJ)'s exact exchange is on VASP's coarser grid (PRECFOCK = Fast). "], "states": {"about": "All of these are r²SCAN+rVV10's, unless a key names another method. An atom's number is its place in the cell, and a bonded neighbour is any atom within about 1.3 times the sum of the covalent radii, which at a saddle can be a mere contact. Energies count from the surface before the step, with any arriving gas far away. An imaginary wavenumber is from DFT's curvature along a direction that the optimiser's model gave, so its size is roughly a lower limit. Stiff vibrations are the harmonic ones above 1300 cm⁻¹, of the atoms around the reacting bonds alone. A slab's gap and edges are those of the whole thin slab at its k-points, surface states and underside included, so they aren't the material's own. Where a molecule has no bound empty level, its LUMO is a state of its box. The dipole is the whole cell's, and is positive where its positive end is on top. Bader's charges are from VASP's smooth valence density, in basins that critic2 found, and in tests lay up to 0.23 e from those of our DFT code (about 6% of Si's, and 10% of H's). ", "in_order": [{"state": "the surface before the step", "is": "a minimum", "lengths_Å": {"H102–I114": 4.34, "O105–H102": 0.97, "Sn112–I114": 2.67}, "stiff_vibrations_per_cm": [3753], "bonded_neighbours_Å": {"H102": "O105 0.97", "O105": "H102 0.97, Si81 1.62", "Sn112": "O98 1.95, I113 2.66, I115 2.66, I114 2.67", "I114": "Sn112 2.67"}, "bader_charges_e": {"H102": 0.69, "O105": -1.49, "Sn112": 1.58, "I114": -0.31}, "gap_eV": {"r²SCAN+rVV10": 3.09, "HSE06-D3(BJ)": 3.79}, "band_edges_from_the_vacuum_eV": {"r²SCAN+rVV10": {"highest_filled": -7.17, "lowest_empty": -4.08}, "HSE06-D3(BJ)": {"highest_filled": -7.63, "lowest_empty": -3.85}}, "dipole_e_Å": 0.14}, {"state": "the arriving gas", "is": "a molecule of H₂O", "lengths_Å": {"O116–H117": 0.96}, "stiff_vibrations_per_cm": [1629, 3778, 3882], "bonded_neighbours_Å": {"O116": "H117 0.96, H118 0.96", "H117": "O116 0.96"}, "bader_charges_e": {"O116": -1.25, "H117": 0.62}, "homo_lumo_gap_eV": {"r²SCAN+rVV10": 7.19, "HSE06-D3(BJ)": 7.95}}, {"state": "the adsorbed complex", "is": "a minimum off the path, the lowest that was found with the gas whole, which may lie at another site", "energy_eV": -0.88, "lengths_Å": {"O116–H117": 0.99, "O116–Sn112": 2.27, "H118–O105": 1.82}, "stiff_vibrations_per_cm": [1653, 3347, 3388, 3751], "bonded_neighbours_Å": {"O105": "H102 0.97, Si81 1.64", "Sn112": "O98 1.97, O116 2.27, I114 2.70, I115 2.72, I113 2.77", "O116": "H118 0.99, H117 0.99, Sn112 2.27", "H117": "O116 0.99", "H118": "O116 0.99"}, "bader_charges_e": {"O105": -1.49, "Sn112": 1.75, "O116": -1.33, "H117": 0.68, "H118": 0.69, "sum over the atoms from the gas": 0.05}, "gap_eV": {"r²SCAN+rVV10": 2.62, "HSE06-D3(BJ)": 3.29}, "dipole_e_Å": -0.05}, {"state": "the path's start", "is": "a minimum", "energy_eV": -0.84, "lengths_Å": {"Sn112–O116": 2.28, "H117–O105": 1.66, "H102–I114": 3.17, "O116–H117": 0.99, "O105–H102": 0.96, "Sn112–I114": 2.73}}, {"state": "saddle 1", "is": "a saddle", "energy_eV": 0.26, "lengths_Å": {"Sn112–O116": 2.07, "H117–O105": 1.35, "H102–I114": 2.2, "O116–H117": 1.08, "O105–H102": 1.03, "Sn112–I114": 4.28}, "angles_deg": {"H117–O116–Sn112": 118, "I114–Sn112–O116": 73, "O116–H117–O105": 176, "H102–O105–H117": 99, "O105–H102–I114": 164, "Sn112–I114–H102": 64}, "stiff_vibrations_per_cm": [1667, 1794, 2669, 3295], "bonded_neighbours_Å": {"H102": "O105 1.03", "O105": "H102 1.03, Si81 1.64", "Sn112": "O98 1.95, O116 2.07, I115 2.63, I113 2.65", "I114": "none", "O116": "H118 0.99, H117 1.08, Sn112 2.07", "H117": "O116 1.08"}, "bader_charges_e": {"H102": 0.61, "O105": -1.46, "Sn112": 1.83, "I114": -0.68, "O116": -1.32, "H117": 0.7}, "gap_eV": {"r²SCAN+rVV10": 1.12, "HSE06-D3(BJ)": 1.76}, "dipole_e_Å": -0.24}, {"state": "intermediate 1", "is": "a minimum", "energy_eV": 0.02, "lengths_Å": {"Sn112–O116": 2.06, "H117–O105": 1.39, "H102–I114": 2.4, "O116–H117": 1.06, "O105–H102": 1.01, "Sn112–I114": 5.44}, "stiff_vibrations_per_cm": [1667, 2072, 2962, 3091], "bonded_neighbours_Å": {"H102": "O105 1.01", "O105": "H102 1.01, Si81 1.65", "Sn112": "O98 1.94, O116 2.06, I115 2.62, I113 2.63", "I114": "none", "O116": "H118 1.00, H117 1.06, Sn112 2.06", "H117": "O116 1.06"}, "bader_charges_e": {"H102": 0.65, "O105": -1.48, "Sn112": 1.81, "I114": -0.73, "O116": -1.37, "H117": 0.71}, "gap_eV": {"r²SCAN+rVV10": 1.09, "HSE06-D3(BJ)": 1.73}, "dipole_e_Å": -0.07}, {"state": "saddle 2", "is": "a saddle", "energy_eV": 0.2, "lengths_Å": {"Sn112–O116": 1.98, "H117–O105": 1.01, "H102–I114": 1.77, "O116–H117": 1.55, "O105–H102": 1.44, "Sn112–I114": 5.3}, "angles_deg": {"H117–O116–Sn112": 116, "I114–Sn112–O116": 68, "O116–H117–O105": 178, "H102–O105–H117": 113, "O105–H102–I114": 171, "Sn112–I114–H102": 46}, "stiff_vibrations_per_cm": [2837, 3511], "bonded_neighbours_Å": {"H102": "I114 1.77", "O105": "H117 1.01, Si81 1.64", "Sn112": "O98 1.96, O116 1.98, I115 2.64, I113 2.64", "I114": "H102 1.77", "O116": "H118 0.98, Sn112 1.98", "H117": "O105 1.01"}, "bader_charges_e": {"H102": 0.27, "O105": -1.46, "Sn112": 1.85, "I114": -0.34, "O116": -1.28, "H117": 0.71}, "gap_eV": {"r²SCAN+rVV10": 2.69, "HSE06-D3(BJ)": 3.41}, "dipole_e_Å": -0.04}, {"state": "the path's end", "is": "a minimum", "energy_eV": 0.19, "lengths_Å": {"Sn112–O116": 1.97, "H117–O105": 1.0, "H102–I114": 1.67, "O116–H117": 1.62, "O105–H102": 1.74, "Sn112–I114": 5.46}, "stiff_vibrations_per_cm": [1748, 3095, 3512], "bonded_neighbours_Å": {"H102": "I114 1.67", "O105": "H117 1.00, Si81 1.62", "Sn112": "O98 1.96, O116 1.97, I113 2.64, I115 2.65", "I114": "H102 1.67", "O116": "H118 0.98, Sn112 1.97", "H117": "O105 1.00"}, "bader_charges_e": {"H102": 0.13, "O105": -1.5, "Sn112": 1.86, "I114": -0.15, "O116": -1.27, "H117": 0.71}, "gap_eV": {"r²SCAN+rVV10": 3.11, "HSE06-D3(BJ)": 3.84}, "dipole_e_Å": 0.08}, {"state": "the surface after the step", "is": "a minimum", "lengths_Å": {"Sn112–O116": 1.96, "H117–O105": 0.98, "O116–H117": 1.72}, "stiff_vibrations_per_cm": [3388, 3525], "bonded_neighbours_Å": {"O105": "H117 0.98, Si81 1.60", "Sn112": "O116 1.96, O98 1.96, I113 2.65, I115 2.65", "O116": "H118 0.98, Sn112 1.96", "H117": "O105 0.98"}, "bader_charges_e": {"O105": -1.52, "Sn112": 1.87, "O116": -1.26, "H117": 0.7}, "gap_eV": {"r²SCAN+rVV10": 3.61, "HSE06-D3(BJ)": 4.33}, "band_edges_from_the_vacuum_eV": {"r²SCAN+rVV10": {"highest_filled": -7.42, "lowest_empty": -3.82}, "HSE06-D3(BJ)": {"highest_filled": -7.9, "lowest_empty": -3.57}}, "dipole_e_Å": 0.07}, {"state": "the leaving gas", "is": "a molecule of HI", "lengths_Å": {"H102–I114": 1.61}, "stiff_vibrations_per_cm": [2344], "bonded_neighbours_Å": {"H102": "I114 1.61", "I114": "H102 1.61"}, "bader_charges_e": {"H102": -0.04, "I114": 0.04}, "homo_lumo_gap_eV": {"r²SCAN+rVV10": 5.61, "HSE06-D3(BJ)": 6.2}}]}, "structures": {"about": "Positions in Å of the reacting groups and the atoms that hold them, with the vacuum along +z. The slab is periodic in its plane, so two bonded atoms may be printed a cell apart. The minima and saddles are r²SCAN+rVV10's.", "the path's start": "Si81 5.13 12.31 12.77; O98 1.37 11.27 13.80; H102 5.14 12.24 15.02; O105 5.00 11.65 14.27; Sn112 1.28 10.73 15.69; I113 0.71 8.19 16.35; I114 2.72 12.62 17.03; I115 -1.23 11.81 16.13; O116 3.35 9.87 15.33; H117 3.96 10.50 14.87; H118 3.50 9.01 14.89", "saddle 1": "Si81 5.14 12.33 12.78; O98 1.22 11.12 13.93; H102 4.77 12.47 14.96; O105 5.01 11.72 14.30; Sn112 1.67 10.30 15.64; I113 0.88 7.79 15.96; I114 3.70 14.03 16.10; I115 0.84 11.71 17.69; O116 3.68 9.95 15.30; H117 4.26 10.73 14.81; H118 3.94 9.10 14.86", "saddle 2": "Si81 5.16 12.27 12.81; O98 1.25 11.14 13.85; H102 4.88 13.09 15.13; O105 5.06 11.86 14.40; Sn112 1.72 10.26 15.54; I113 0.35 8.05 15.98; I114 4.60 14.70 15.79; I115 1.50 12.14 17.38; O116 3.66 9.92 15.31; H117 4.49 11.10 14.74; H118 3.91 9.11 14.83", "the path's end": "Si81 5.15 12.26 12.83; O98 1.27 11.15 13.85; H102 4.89 13.32 15.25; O105 5.07 11.82 14.39; Sn112 1.72 10.26 15.54; I113 0.24 8.11 15.98; I114 4.61 14.88 15.79; I115 1.59 12.17 17.36; O116 3.64 9.85 15.35; H117 4.52 11.06 14.73; H118 3.89 9.05 14.84"}, "notes_on_the_results": {"doubts": ["At saddle 1 none of the step's own bonds is clearly forming or breaking: each is either well beyond a bond's length or little changed by the unstable mode, in which I114 moves most. So it's either a very loose saddle or that of another motion on the way, such as a group's turning. Values that rest on it are this path's, and a better path may lie lower."]}, "run_times": ["search for the lowest product with the learned potential PET-MAD and D3(BJ), 2 runs (117 to 118 atoms): 672 to 859 s each on 16 vCPUs (AMD EPYC, Intel Xeon).", "first guesses at the step's saddles with the learned potential PET-MAD and D3(BJ), 2 runs (117 to 118 atoms): 261 to 349 s each on 16 vCPUs (AMD EPYC, Intel Xeon).", "relaxations with a learned potential, and not DFT, 3 runs (115 to 118 atoms): 27 to 34 s each on one shared H100.", "checks of the proposed structures with the learned potential PET-MAD and D3(BJ), 3 runs (117 to 118 atoms): 33 to 542 s each on 8 vCPUs (AMD EPYC, Intel Xeon).", "search for the step's paths with the learned potential PET-MAD and D3(BJ) (118 atoms): 4,595 s on 16 vCPUs (Intel Xeon).", "searches for saddles and their ends with a learned potential, and not DFT, 3 runs (118 atoms): 15 to 223 s each on one shared H100.", "single points of a molecule or a capped cluster in HSE06-D3(BJ), ωB97M-V, r²SCAN+rVV10, in a triple-zeta basis, in PySCF, 4 runs (2 to 13 atoms): 12 to 210 s each on 8 vCPUs (AMD EPYC, Intel Xeon).", "CCSD(T) of a molecule or a capped cluster in a triple-zeta basis, with MP2 in a quadruple-zeta one, in PySCF, 2 runs (12 to 13 atoms): 751 to 1,191 s each on 16 vCPUs (AMD EPYC).", "CCSD(T) of a molecule or a capped cluster in a triple-zeta basis, with MP2 in a quadruple-zeta one, in PySCF, 2 runs (2 to 3 atoms): 9 to 11 s each on 8 vCPUs (AMD EPYC, Intel Xeon).", "single points of a molecule or a capped cluster in HSE06-D3(BJ), ωB97M-V, r²SCAN+rVV10, in a triple-zeta basis, in PySCF, 5 runs (15 atoms): 144 to 190 s each on 16 vCPUs (AMD EPYC, Intel Xeon).", "CCSD(T) of a molecule or a capped cluster in a triple-zeta basis, with MP2 in a quadruple-zeta one, in PySCF, in which at least one calculation stopped for want of memory, 5 runs (15 atoms): 64 to 90 s each on 16 vCPUs (AMD EPYC, Intel Xeon).", "CCSD(T) of a molecule or a capped cluster in a triple-zeta basis, with MP2 in a quadruple-zeta one, in PySCF, 5 runs (15 atoms): 1,841 to 2,323 s each on 32 vCPUs (AMD EPYC, Intel Xeon)."]}